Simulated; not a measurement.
{"formula": "Y3Al5O12", "space_group": "Ia-3d", "property": "large polarons", "method": {"name": "r²SCAN, by Fröhlich's model and Feynman's solution of it, from the band masses, the Born charges and the vibrations at Γ", "program": "dft", "known_error": "In our tests on six simple semiconductors and halides, the electrons' coupling lay within 20% of the value that follows from measurements in five (listed by Devreese, arXiv:cond-mat/0004497) and was half of it in CuCl (whose measured phonon we took from memory), and holes, edges of d or f bands and compounds of Pb, Bi or Po weren't tested."}, "notes": ["Masses are in electron masses, at the polar phonons' energy from each band edge, and α is the Fröhlich coupling. The model leaves out short-range forces, which can trap a carrier whatever its α.", "The remaining notes are on the crystal's structure and ground state.", "The gap in r²SCAN is typically 20 to 30% too narrow, by our tests."], "structure": {"cell": {"a": 12.01}, "sites": [["Y", "24c", 0.125, 0, 0.25], ["Al", "16a", 0, 0, 0], ["Al", "24d", 0.375, 0, 0.25], ["O", "96h", 0.0307, 0.0504, 0.6489]], "relaxed_in": "r²SCAN", "starting_structure": "a measured one from the Crystallography Open Database"}, "values": {"electron_frohlich_coupling": 2.92, "electron_polaron_binding_meV": 235, "electron_polaron_mass_m_e": 2.1, "hole_frohlich_coupling": 4.19, "hole_polaron_binding_meV": 344, "hole_polaron_mass_m_e": 11, "mean_longitudinal_polar_phonon_meV": 77}, "ground_state": {"method": "r²SCAN", "program": "dft", "energy_above_hull_meV_per_atom": 0, "magnetic_order": "none"}, "notes_on_the_results": {"notes": ["ε∞ is 3.40 and ε₀ is 11.1, and 1/ε∞ − 1/ε₀, as a mean over directions, is 0.204. The longitudinal polar modes that screen most lie between 42 and 106 meV.", "Electrons, at Γ: the conductivity mass is 1.1, and α uses ⟨√m⟩² = 1.1. Summed over the polar modes, α is 2.92, and with a mean phonon of 77 meV the length √(ħ/2mω) is 6.7 Å. The polaron is bound by 235 meV, and its mass is 2.1.", "Holes, at Γ: the conductivity mass is 4.0, and α uses ⟨√m⟩² = 2.3, over 3 bands. Summed over the polar modes, α is 4.19, and with a mean phonon of 77 meV the length √(ħ/2mω) is 4.7 Å. The polaron is bound by 344 meV, and its mass is 11. The bands' mixing, which is left out, would make the polaron heavier. By direction and band, the masses run from about 0.89 to 3.9 or more, so one mass stands for them only roughly. So heavy a carrier, with so short a length, may really be a small polaron, which this model doesn't describe. The band is no ellipsoid, and by a rough estimate its warping could change the polaron's mass by a tenth to a fifth.", "Each band within 0.12 eV of an edge is calculated out to 0.4 Å⁻¹ from it, and interpolated smoothly between the calculated directions. The conductivity mass is from the carriers' mean squared speed in those bands, by Boltzmann's weights. Their kT is set to two fifths of the phonons' energy, so that a parabolic band's current would be carried at that energy.", "For the coupling and the range of masses, a band is taken as a parabola in each direction, which understates α and the polaron's mass where it flattens further out. Where it doesn't reach the phonons' energy, the parabola is fitted where it comes nearest to that, and is rough. In the coupling, a split-off band counts by its Boltzmann factor at 300 K, or is left out if it's over 0.04 eV away and flat in some direction. A polaron's mass is the conductivity mass times the factor that Feynman's whole solution gives for the ellipsoid that best fits its band."]}, "run_times": {"this_property": ["r²SCAN DFPT Γ-point phonons, permittivity and Born charges with their ground state (80 atoms, 3×3×3 k-mesh): 4.1 min on one H100 GPU.", "r²SCAN single point with band energies (80 atoms, 3×3×3 k-mesh, bands at 49 k-points): 1.8 min on 16 vCPUs (Intel Xeon).", "Together these used 29 vCPU-minutes and 4.1 min of an H100."]}}